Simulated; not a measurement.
{"formula": "K4SnO4", "space_group": "P-1", "property": "effective masses", "method": {"name": "r²SCAN without spin–orbit coupling or phonons, as the bare bands' conductivity masses, averaged over each edge's carriers at 300 K", "program": "The DFT code and BoltzTraP2 26.3.1", "known_error": "We have no test on bands as narrow as its holes', whose masses depend strongly on the functional, and whose real carriers often hop as small polarons, while in our tests the electrons' masses of 12 semiconductors were 8% off HSE06's."}, "notes": ["A carrier's mass is the harmonic mean over directions.", "The distance to the next band is the least at one k-point, among the states within 0.1 eV of the edge.", "A density-of-states mass gives the effective density of states at 300 K, and can lie under the conductivity mass where a band isn't parabolic.", "Coordinates of k are in the reciprocal axes of the conventional cell.", "The remaining notes are on the crystal's structure and ground state.", "The gap in r²SCAN is typically 20 to 30% too narrow, by our tests."], "structure": {"cell": {"a": 6.502, "b": 6.516, "c": 9.736, "alpha": 71.77, "beta": 79.76, "gamma": 67.15}, "sites": [["K", "2i", 0.2224, 0.4604, 0.1157], ["K", "2i", 0.2417, 0.2622, 0.5258], ["K", "2i", 0.2573, 0.9129, 0.3314], ["K", "2i", 0.2746, 0.0112, 0.9409], ["Sn", "2i", 0.2785, 0.6549, 0.7467], ["O", "2i", 0.0327, 0.7964, 0.8787], ["O", "2i", 0.1324, 0.66, 0.585], ["O", "2i", 0.4641, 0.3419, 0.8544], ["O", "2i", 0.4679, 0.8468, 0.6921]], "relaxed_in": "r²SCAN", "starting_structure": "a measured one from the Crystallography Open Database"}, "values": {"electron_mass_mₑ": 0.48, "electron_masses_by_direction_mₑ": {"at 15° from [1−11]": 0.47, "at 16° from [10−1]": 0.48, "at 17° from b": 0.49}, "electron_density_of_states_mass_mₑ": 0.47, "effective_density_of_conduction_states_at_300_K_per_cm3": 8.2e+18, "conduction_bottom_at": "Γ", "distance_to_the_next_conduction_band_eV": 1.6, "hole_mass_mₑ": 11, "hole_masses_by_direction_mₑ": {"at 15° from [110]": 8.3, "at 21° from [1−10]": 12, "at 14° from c": 16}, "hole_density_of_states_mass_mₑ": 9.8, "effective_density_of_valence_states_at_300_K_per_cm3": 7.7e+20, "valence_top_at": "zone-boundary point k = (0.5, 0.5, 0)", "distance_to_the_next_valence_band_eV": 0.0}, "ground_state": {"method": "r²SCAN", "program": "dft", "energy_above_hull_meV_per_atom": 0, "magnetic_order": "none"}, "run_times": {"this_property": ["r²SCAN single point with band energies, 5 runs (18 atoms, 32 k-points): from 13 s (bands at 253 k-points) to 26 s (bands at 320 k-points) on 16 vCPUs (AMD EPYC), summing to 92 s.", "BoltzTraP2, band interpolation and Boltzmann transport (18 atoms, 14 bands, 592 irreducible k-points): 9 s on 4 vCPUs (AMD EPYC).", "Together these used 25 vCPU-minutes."]}}